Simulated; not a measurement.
{"formula": "RhV2Te6", "space_group": "C2/m", "property": "altermagnetism and spin splitting", "method": {"name": "r²SCAN+rVV10", "program": "dft", "known_error": "Its classing of a given order agreed with a second analysis for all 137 antiferromagnets in our tests, so it is as sure as the calculated order and structure."}, "notes": ["These values belong to the calculated collinear order, which may well not be the real one, and another order would have others.", "The values leave out spin–orbit coupling.", "The remaining notes are on the crystal's structure and ground state.", "r²SCAN+rVV10 can give a metal moments that are too large, or that the real one lacks, and can choose the wrong order."], "values": {"is_altermagnet": false, "largest_spin_moment_within_a_sphere_μB": 1.56}, "structure": {"cell": {"a": 14.173, "b": 3.801, "c": 9.061, "beta": 109.62}, "sites": [["Rh", "2a", 0, 0, 0], ["V", "4i", 0.3598, 0, 0.7072], ["Te", "4i", 0.01, 0, 0.3059], ["Te", "4i", 0.2868, 0, 0.3757], ["Te", "4i", 0.363, 0, 0.9917]], "relaxed_in": "r²SCAN+rVV10", "starting_structure": "a calculated one from the Open Quantum Materials Database"}, "ground_state": {"method": "r²SCAN+rVV10", "program": "dft", "energy_above_hull_meV_per_atom": 107, "magnetic_order": "antiferromagnetic"}, "notes_on_the_results": {"notes": ["In the calculated order, spins are parallel out to 4.42 Å, and opposed in all of the V–V pairs at 5.46 Å and in all at 6.32 Å. The real crystal's pattern can be another.", "It isn't an altermagnet, since a translation takes one spin's atoms to the other's, which makes the two spins' bands the same at every k-point. None of the orders that were searched is one."]}}